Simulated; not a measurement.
{"formula": "AlSbO4", "space_group": "Cmmm", "property": "phonon spectrum", "method": {"name": "harmonic phonons by finite displacements in r²SCAN", "program": "The DFT code for the forces and phonopy 4.13 for the interpolation, with our own scripts for the force constants and sums", "known_error": "In our tests of r²SCAN on insulators without moments, the highest optical frequency at Γ, without any longitudinal shift, was typically 1.3% from the measured one (91 crystals) and the entropy at 298 K 1.2% (62), with nine in ten within about 6 and 4%, but one soft polar mode was 30% too low."}, "notes": ["The force constants are from frozen waves at 8 distinct wavevectors, on a superlattice that is at least 10 Å across.", "The LO–TO splitting is from Born charges and ε∞ found by perturbation theory with r²SCAN.", "The optical frequencies at Γ are without the shift of the longitudinal modes.", "The sums over the modes are given whether or not the crystal survives to each temperature, and leave out anharmonicity and thermal expansion.", "An instability between the calculated wavevectors could be missed, as could a weak one to a uniform strain.", "The Debye temperature is that of a Debye spectrum with the same mean frequency, and can lie far from the usual one, which rests on the sound waves.", "The dispersion's lines are in the reciprocal axes of the conventional cell, and run from Γ up to the wave that doubles the primitive cell. A point with * is interpolated, which is least sure for the lowest branches, and can make a real mode imaginary. At ζ = 0 the longitudinal modes have their shift for that direction.", "Wavevectors q are in the reciprocal axes of the conventional cell.", "The values leave out spin–orbit coupling.", "The remaining notes are on the crystal's structure and ground state.", "The gap in r²SCAN is typically 20 to 30% too narrow, by our tests."], "structure": {"cell": {"a": 6.287, "b": 6.453, "c": 3.016}, "sites": [["Al", "2a", 0, 0, 0], ["Sb", "2c", 0.5, 0, 0.5], ["O", "4h", 0.1895, 0, 0.5], ["O", "4i", 0, 0.2984, 0]], "relaxed_in": "r²SCAN", "starting_structure": "a calculated one from the Materials Project"}, "values": {"has_imaginary_modes": false, "highest_frequency_cm-1": 846, "optical_frequencies_at_gamma_cm-1": [165, 239, 317, 325, 415, 429, 452, 463, 487, 554, 613, 652, 660, 672, 814], "highest_longitudinal_frequency_at_gamma_cm-1": 842, "frequencies_at_zone_boundary_cm-1": {"q = (1, 0, 1/2)": [109, 222, 233, 306, 317, 322, 341, 359, 374, 501, 503, 570, 596, 606, 631, 641, 745, 792], "q = (1, 0, 0)": [124, 139, 140, 239, 296, 310, 315, 332, 438, 474, 518, 529, 560, 582, 661, 677, 761, 828], "q = (1/2, 1/2, 0)": [126, 163, 214, 221, 222, 313, 337, 407, 421, 428, 481, 509, 572, 588, 649, 673, 809, 839], "q = (1/2, 1/2, 1/2)": [137, 200, 260, 299, 304, 326, 334, 335, 426, 505, 506, 550, 559, 629, 660, 699, 727, 792], "q = (0, 0, 1/2)": [149, 199, 317, 320, 339, 342, 351, 354, 357, 455, 536, 599, 606, 623, 637, 712, 723, 776]}, "dispersion_cm-1": {"(ζ, 0, 0)": {"ζ = 0": [0, 0, 0, 165, 239, 325, 415, 415, 429, 452, 468, 487, 554, 613, 652, 672, 814, 842], "ζ = 1/4*": [51, 61, 131, 182, 239, 327, 405, 412, 425, 450, 457, 495, 557, 606, 655, 669, 806, 845], "ζ = 1/2*": [97, 107, 208, 221, 239, 330, 365, 378, 423, 464, 466, 510, 561, 591, 663, 663, 786, 844], "ζ = 3/4*": [129, 132, 176, 239, 264, 326, 330, 343, 431, 472, 508, 518, 561, 582, 660, 672, 768, 835], "ζ = 1": [124, 139, 140, 239, 296, 310, 315, 332, 438, 474, 518, 529, 560, 582, 661, 677, 761, 828]}, "(0, ζ, 0)": {"ζ = 0": [0, 0, 0, 165, 239, 317, 354, 429, 452, 463, 487, 531, 554, 613, 660, 672, 808, 814], "ζ = 1/4*": [39, 62, 97, 185, 231, 317, 335, 428, 430, 483, 490, 521, 558, 610, 663, 671, 807, 818], "ζ = 1/2*": [79, 114, 176, 221, 229, 291, 316, 396, 433, 500, 500, 504, 565, 600, 666, 671, 796, 823], "ζ = 3/4*": [111, 136, 173, 229, 276, 284, 316, 361, 436, 480, 511, 522, 565, 587, 663, 675, 774, 826], "ζ = 1": [124, 139, 140, 239, 296, 310, 315, 332, 438, 474, 518, 529, 560, 582, 661, 677, 761, 828]}, "(0, 0, ζ)": {"ζ = 0": [0, 0, 0, 165, 243, 317, 325, 415, 429, 452, 463, 554, 602, 652, 660, 672, 789, 814], "ζ = 1/8*": [62, 70, 128, 184, 279, 315, 319, 409, 438, 446, 457, 566, 605, 645, 655, 674, 781, 812], "ζ = 1/4*": [121, 124, 232, 240, 312, 315, 356, 393, 398, 428, 492, 591, 607, 629, 645, 683, 762, 803], "ζ = 3/8*": [146, 174, 289, 317, 322, 323, 346, 372, 395, 427, 524, 603, 612, 615, 639, 700, 736, 787], "ζ = 1/2": [149, 199, 317, 320, 339, 342, 351, 354, 357, 455, 536, 599, 606, 623, 637, 712, 723, 776]}}, "density_of_states": {"bin_width_cm-1": 50, "percent_of_modes": [0, 1, 6, 5, 5, 7, 14, 7, 8, 4, 7, 9, 6, 7, 4, 5, 4]}, "mean_frequency_cm-1": 450, "mean_frequency_by_element_cm-1": {"Al": 395, "Sb": 253, "O": 514}, "debye_temperature_of_the_mean_frequency_K": 864, "widest_gap_cm-1": 0, "zero_point_energy_meV_per_atom": 83.7, "vibrational_free_energy_meV_per_atom": {"50 K": 84, "100 K": 83, "200 K": 78, "298 K": 67, "600 K": 2, "1000 K": -138}, "vibrational_entropy_J_per_K_mol_atoms": {"50 K": 0.3, "100 K": 2.1, "200 K": 7.6, "298 K": 13.4, "600 K": 27.4, "1000 K": 39.3}, "isochoric_heat_capacity_J_per_K_mol_atoms": {"50 K": 1.0, "100 K": 4.6, "200 K": 12.1, "298 K": 16.9, "600 K": 22.3, "1000 K": 23.9}, "isochoric_specific_heat_at_298_K_J_per_g_K": 0.476, "mean_on_site_force_constant_N_per_m": {"Al": 273, "Sb": 637, "O": 282}, "rms_displacement_along_one_axis_at_298_K_Å": {"Al": 0.057, "Sb": 0.047, "O": 0.065}, "rms_displacement_along_one_axis_at_0_K_Å": {"Al": 0.042, "Sb": 0.027, "O": 0.05}, "rms_displacement_by_axis_at_298_K_Å": {"Al": {"a": 0.058, "b": 0.059, "c": 0.055}, "Sb": {"a": 0.046, "b": 0.055, "c": 0.041}, "O": {"a": 0.068, "b": 0.067, "c": 0.058}}}, "ground_state": {"method": "r²SCAN", "program": "dft", "energy_above_hull_meV_per_atom": 8, "magnetic_order": "none"}, "notes_on_the_results": {"notes": ["The zone's boundary is listed only where a wave doubles the cell. The softest mode there has 81% of its kinetic energy on Sb and 19% on O, and moves the atoms mostly along b. Sb moves furthest.", "The spectrum has no gap wider than 6 cm⁻¹.", "The remaining notes are on the crystal's structure and ground state.", "The crystal lies 8 meV per atom above another structure of this formula, one from OQMD in space group I4_1md."]}, "run_times": {"this_property": ["r²SCAN single point, 32 runs: from 9 s (6 atoms, 432 k-points) to 46 s (12 atoms, 216 k-points) on 4 vCPUs, summing to 14 min.", "r²SCAN single point, 12 runs (24 atoms, 108 k-points): 10 to 26 s each on 16 vCPUs, summing to 3.2 min.", "r²SCAN DFPT permittivity and Born charges with their ground state (6 atoms, 216 k-points, further k-points of its own for the field's response): 9 s on 4 vCPUs (AMD EPYC 9R45).", "phonopy, phonon spectrum and thermal properties from given force constants (6 atoms): 2 s on 4 vCPUs (AMD EPYC).", "phonopy, phonon density of states from given force constants (6 atoms): 2 s on 4 vCPUs (AMD EPYC).", "phonopy, phonon dispersion from given force constants (6 atoms): 2 s on 4 vCPUs (AMD EPYC).", "Together these used 1.8 vCPU-hours."]}}